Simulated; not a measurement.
{"formula": "Sn5O(PO4)6", "space_group": "R-3", "property": "electric field gradients and quadrupole couplings", "method": {"name": "r²SCAN", "program": "dft", "known_error": "In our tests on 74 crystals, 83 quadrupole couplings of various elements lay typically 10% from the measured ones, and within 25% four times in five, though small ones can be far off."}, "notes": ["The gradients are for atoms at rest. Vzz is the tensor's principal value of largest size. A coupling is the size of eQVzz/h, for the isotope's tabulated quadrupole moment Q (Stone, IAEA, INDC(NDS)-0833, 2021). A site's number counts its element's sites in the structure's order.", "Spin–orbit coupling is left out, which can move the gradients at and beside Sn. In our tests it moved some heavy elements' by next to nothing, and Bi's in Bi₂Se₃ by over half.", "The remaining notes are on the crystal's structure and ground state.", "The gap in r²SCAN is typically 20 to 30% too narrow, by our tests."], "values": {"sites": {"Sn1": {"Vzz_1e21_V_per_m2": -2.81, "asymmetry": 0.0}, "Sn2": {"Vzz_1e21_V_per_m2": -2.38, "asymmetry": 0.0}, "Sn3": {"Vzz_1e21_V_per_m2": -0.73, "asymmetry": 0.0}, "P": {"Vzz_1e21_V_per_m2": 2.33, "asymmetry": 0.71}, "O1": {"Vzz_1e21_V_per_m2": 15.4, "asymmetry": 0.0, "Vzz_axis": "along c (towards a neighbouring Sn)", "isotope": "17O", "quadrupole_coupling_size_MHz": 9.51, "highest_NQR_line_MHz": 2.85}, "O2": {"Vzz_1e21_V_per_m2": 12.8, "asymmetry": 0.42, "Vzz_axis": "at right angles to c", "isotope": "17O", "quadrupole_coupling_size_MHz": 7.94, "highest_NQR_line_MHz": 2.31}, "O3": {"Vzz_1e21_V_per_m2": 12.4, "asymmetry": 0.16, "Vzz_axis": "towards a neighbouring P", "isotope": "17O", "quadrupole_coupling_size_MHz": 7.66, "highest_NQR_line_MHz": 2.29}, "O4": {"Vzz_1e21_V_per_m2": 10.5, "asymmetry": 0.55, "Vzz_axis": "at 19° to its shortest bond (to P)", "isotope": "17O", "quadrupole_coupling_size_MHz": 6.53, "highest_NQR_line_MHz": 1.86}, "O5": {"Vzz_1e21_V_per_m2": 11.6, "asymmetry": 0.27, "Vzz_axis": "at 14° to its shortest bond (to P)", "isotope": "17O", "quadrupole_coupling_size_MHz": 7.19, "highest_NQR_line_MHz": 2.13}}}, "structure": {"cell": {"a": 8.389, "c": 26.364}, "sites": [["Sn", "3a", 0, 0, 0], ["Sn", "6c", 0, 0, 0.1739], ["Sn", "6c", 0, 0, 0.4287], ["P", "18f", 0.0269, 0.2939, 0.9103], ["O", "3b", 0, 0, 0.5], ["O", "18f", 0.0363, 0.8027, 0.4035], ["O", "18f", 0.0858, 0.8661, 0.7805], ["O", "18f", 0.087, 0.8587, 0.1285], ["O", "18f", 0.0848, 0.2278, 0.9566]], "relaxed_in": "r²SCAN", "starting_structure": "a calculated one from the Materials Project"}, "ground_state": {"method": "r²SCAN", "program": "dft", "energy_above_hull_meV_per_atom": 58, "magnetic_order": "none"}, "notes_on_the_results": {"notes": ["By Löwdin's projections, O1's p orbital along the axis of Vzz holds 1.48 electrons, and the two across it 1.85 each on average; O2's p orbital along the axis of Vzz holds 1.48 electrons, and the two across it 1.80 each on average; O3's p orbital along the axis of Vzz holds 1.51 electrons, and the two across it 1.82 each on average. These counts move charge from anions to cations, so they compare only between sites with like neighbours, and to about 0.03 electron. In our tests such counts followed large changes of a gradient, but not always those of about 10%."]}, "run_times": {"this_property": ["r²SCAN single point with electric field gradients (36 atoms, 81 k-points): 11 s on 16 vCPUs (AMD EPYC).", "r²SCAN single point (36 atoms, 81 k-points): 17 s on 16 vCPUs (AMD EPYC).", "Together these used 7.5 vCPU-minutes."]}}